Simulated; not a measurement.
{"formula": "Pt3Te4", "space_group": "R-3m", "property": "electron–phonon coupling and superconductivity", "method": {"name": "An attempt at harmonic phonons and their coupling to the electrons by linear response in r²SCAN, without spin–orbit coupling, and then at the isotropic Eliashberg equations, with an assumed μ* of 0.13, the conventional value (arXiv:cond-mat/9604124), which we take at the phonons' root mean square energy", "program": "dft"}, "notes": ["The DFT code relaxed the crystal again in r²SCAN, where its volume is 3.3% larger and its cell's proportions change by 2%. Linear response gave its harmonic phonons and their coupling to the electrons, on a mesh that stands for a supercell 15 Å wide. The electrons' smearing of 0.4 eV, with which the phonons were calculated, can hide a weak charge-density wave. For the sums over the Fermi surface, the phonons and their coupling were interpolated onto a much denser mesh.", "Spin–orbit coupling is left out, which may matter with Pt.", "The second relaxation and the linear response have no dispersion forces."], "caution": "Some of these results are doubtful; see the notes after them.", "values": {"electron_phonon_coupling_lambda": null, "superconducting_temperature_K": null}, "structure": {"cell": {"a": 3.996, "c": 35.965}, "sites": [["Pt", "3a", 0, 0, 0], ["Pt", "6c", 0, 0, 0.1464], ["Te", "6c", 0, 0, 0.2949], ["Te", "6c", 0, 0, 0.4459]], "relaxed_in": "r²SCAN+rVV10", "starting_structure": "a measured one from the Crystallography Open Database"}, "measured": ["The measured resistivity is about 26 μΩ cm, in the basal plane, at room temperature, by a four-point probe, on a single crystal (Boukhvalov et al., The Journal of Physical Chemistry Letters, 2021).", "A measured resistivity includes scattering by defects, and in a magnet by spins."], "ground_state": {"method": "r²SCAN+rVV10", "program": "dft", "energy_above_hull_meV_per_atom": 0, "magnetic_order": "none"}, "notes_on_the_results": {"notes": ["No value is given. Its Fermi surface has features that are too fine for the mesh. There were 3 runs, in which the phonons' mesh, the k-points and the Fermi surface's mesh stood for supercells of the following widths. At 15, 31 and 92 Å, the Fermi surface wasn't well resolved, and λ was 0.42. At 15, 31 and 123 Å, the Fermi surface wasn't well resolved, and λ was 0.29. At 15, 31 and 185 Å, the Fermi surface wasn't well resolved, and λ was 0.30. No larger mesh was tried, by our limits on a calculation's memory and time.", "The run's numbers follow all the same. They may be far off.", "Coupling: λ = 0.30, with 0.32 states per eV per atom at r²SCAN's Fermi level. The phonons that couple have a logarithmic mean of 9.9 meV and a root mean square of 12.9 meV, so λ⟨ω²⟩ = 50 meV². That product goes inversely as the mass of the atoms that move, so it weighs light atoms most, and compares the strength of scattering only between crystals of like masses. The highest phonon is 22.0 meV.", "Phonons under 10.4 meV give half of λ. By wavevector, the 41% of the zone that couples most strongly gives half. The three lowest of the 21 branches give 34%. By the atoms that move, Pt gives 0.15 and Te gives 0.15.", "Transition: the isotropic Eliashberg equations give none down to 0.1 K with an assumed repulsion of μ* = 0.13, or even 0.10.", "The coupling makes the electrons 1 + λ = 1.30 times as heavy, and with that their heat capacity over the temperature is γ = 6.77 mJ/(mol K²) per formula unit. The bands alone give a plasma energy of E = 4.1 eV and a Fermi speed of v = 0.71 × 10⁶ m/s, in the mean over directions. With no isotropic transition, no gap, penetration depth or coherence length is given.", "With an eighth of the points on the mesh for the Fermi surface, λ comes out 41% higher. That is usually mostly the coarser mesh's own error, and no error bar. The full mesh's density of states is within 3% of the converged one. These numbers are from the run at 15, 31 and 185 Å. At q = (0, 0, 1.5) and q = (0.5, 0, 0.5) in the reciprocal axes of the cell that is given, where a distortion would double the primitive cell, the phonons are merely interpolated, so an instability there could be missed."], "on_the_method": {"known_error": "In our tests on 39 superconductors it gave 0.3 to 5.5 times the measured transition temperature, and typically 1.3 times, on 20 its λ was typically 1.5 times the value inferred from experiment, and a few metals that hardly superconduct, or don't, got transitions of up to 12 K. Those runs had passed the checks that this one failed."}}, "run_times": {"this_property": ["r²SCAN single point (7 atoms, 64 k-points): 6 s on 4 vCPUs (AMD EPYC).", "r²SCAN relaxation, 2 runs (7 atoms): 8 s (338 k-points, 6 steps) and 13 s (675 k-points, 5 steps) on 16 vCPUs (AMD EPYC).", "r²SCAN DFPT electron–phonon coupling with its ground state, Boltzmann resistivity and Eliashberg equations, 3 runs (7 atoms, 128 k-points, 16-point q-mesh): from 74 min (8,192-point fine k- and q-mesh) to 89 min (27,648-point fine k- and q-mesh) on 60 vCPUs (Intel Xeon), summing to 4.1 h.", "Together these used 247 vCPU-hours.", "Of these, the runs added for the Boltzmann equation for a metal (methods run: r²SCAN, r²SCAN DFPT) used 158 vCPU-hours.", "Of these, the runs added for Eliashberg theory (methods run: r²SCAN DFPT) used 89 vCPU-hours.", "A calculation may also rest on runs that weren't added for it."]}}